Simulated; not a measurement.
{"formula": "Ti3Cu2Al", "space_group": "P4/mmm", "property": "magnetic ground state among collinear orders", "method": {"name": "r²SCAN", "program": "dft", "known_error": "On metals with no moment on V to Ni or in an f shell in our tests, it told rightly whether a magnet has a net moment or is an antiferromagnet in 4 of 7, gave moments to 7 of 18 that have no magnetic order, and made weak magnets' moments several times too large. Its competing phases and elements may have used any of our builds. Put on one zero, their energies agreed within 0.13 meV per atom in nine of ten, but about one magnetic run in fifty ended in another state."}, "notes": ["The moments are spins alone, and a site's is that within a sphere whose radius is about 0.4 of its atom's shortest bond.", "A label such as Ti1 counts that element's sites, in the structure's order.", "The polarisation is averaged over about 0.1 eV.", "r²SCAN can give a metal moments that are too large, or that the real one lacks, and can choose the wrong order."], "caution": "Some of these results are doubtful; see the notes after them.", "values": {"magnetic_order": "ferrimagnetic", "kind_of_order_is_decided_in_this_method": false, "net_moment_μB_per_formula_unit": 0.81, "magnetisation_T": 0.11, "site_moments_μB": {"Ti1": 0.62, "Ti2": [0.66, -0.66], "Cu": [0.05, 0.0]}, "spin_polarisation_at_fermi_level_percent": 7, "list_of_orders": [{"order": "spins opposed in none of the Ti1–Ti1 pairs at 2.80 Å, all of the Ti1–Ti2 pairs at 3.66 Å and all of the Ti2–Ti2 pairs at 4.07 Å", "energy_meV_per_magnetic_atom": -5.6}, {"order": "spins opposed in none of the Ti1–Ti1 pairs at 2.80 Å, none of the Ti1–Ti2 pairs at 3.66 Å and all of the Ti2–Ti2 pairs at 4.07 Å", "energy_meV_per_magnetic_atom": -5.4}, {"order": "the ground state's order (spins opposed in none of the Ti1–Ti1 pairs at 2.80 Å, half of the Ti1–Ti2 pairs at 3.66 Å and all of the Ti2–Ti2 pairs at 4.07 Å)", "energy_meV_per_magnetic_atom": -5.0}, {"order": "parallel spins", "energy_meV_per_magnetic_atom": 0}]}, "structure": {"cell": {"a": 2.791, "c": 11.452}, "sites": [["Ti", "1a", 0, 0, 0], ["Ti", "2g", 0, 0, 0.3207], ["Cu", "2h", 0.5, 0.5, 0.1603], ["Al", "1d", 0.5, 0.5, 0.5]], "relaxed_in": "r²SCAN", "starting_structure": "a calculated one from the Alexandria database"}, "ground_state": {"method": "r²SCAN", "program": "dft", "energy_above_hull_meV_per_atom": 59}, "notes_on_the_results": {"notes": ["By their coarse meshes of k-points, the list's energies can be several meV off.", "The magnetic order is undecided, since the lowest states are too close to rank with confidence. One of them has opposed spins and no net moment, and the values are for another. Spins are parallel out to 2.79 Å, and opposed in half of the Ti1–Ti2 pairs at 3.67 Å and in none of the Ti1–Ti1 pairs at 3.95 Å.", "This is the lowest state found from 15 collinear starts. The list's distances and energies, per Ti, are from rougher runs with fewer k-points, on the structure relaxed from parallel spins. With the two compared states relaxed and with the full k-points, this state lies 7.6 meV per Ti below parallel spins. The list leaves out further states, from −3.3 up."]}}